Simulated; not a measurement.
{"formula": "Na3Zn4F12", "space_group": "Im-3", "property": "orbital make-up of the electronic states", "method": {"name": "r²SCAN, with Löwdin's projections of the states", "program": "our DFT code", "known_error": "In our tests on 61 crystals, our DFT code and VASP agreed within 0.05 eV on a centre and 1 point on a share nine times in ten, but another choice of orbitals often changes a share by 10 to 60% of itself, and typically moves a centre by 0.1 eV, or by 0.3 for an early metal's d and 0.7 for a metal's p."}, "notes": ["Our DFT code projects the states on free atoms' orbitals, made orthogonal by Löwdin's method, and our own script averages over energy, so counts and shares are approximate.", "A shell's centre is the mean energy of the middle 80% of its filled states, over all its element's atoms, and its marks are the means around their 10% and 90% points. Its count includes its share of the bonds, so a formally empty shell has one too.", "What a shell has below the lowest energy that is counted, as in the 2s bands of N, O and F, is left out, so its count can be short.", "In our tests against measurement (in arXiv:1505.05245 and arXiv:2007.11150), r²SCAN put the d states of Zn and Cd 1.6 to 3.2 eV too high.", "Energies are from the Fermi level, and states are counted down to −12 eV, or −17 for Zn 3d. A shell may have gaps between its marks, so its centre is a mean and needn't be a level. Weight in a distant band can pull a mark far out, and the centre too.", "Densities of states are of both spins, and are converged to about 5%, except beside narrow peaks and in dips. Those at the Fermi level are averaged over about 0.1 eV, so beside a steep edge they take in its tail.", "The rest of the states lies in shells that aren't named, such as most elements' outer s, or in no orbital, as between the atoms. Most metals' empty p shells aren't projected on, so their neighbours' counts and shares take in part of that weight.", "The remaining notes are on the crystal's structure and ground state.", "Without a U, r²SCAN can turn an insulating oxide or halide with moments into a metal.", "r²SCAN can give a metal moments that are too large, or that the real one lacks, and can choose the wrong order."], "caution": "The crystal's structure or ground state is in some doubt; see the notes after the results.", "structure": {"cell": {"a": 7.739}, "sites": [["Na", "6b", 0, 0.5, 0.5], ["Zn", "8c", 0.25, 0.25, 0.25], ["F", "24g", 0, 0.2139, 0.2962]], "relaxed_in": "r²SCAN", "starting_structure": "a calculated one from the Alexandria database"}, "values": {"filled_shells": {"Zn 3d": {"electrons_per_atom": 9.9, "centre_eV": -3.6, "lower_mark_eV": -5.2, "upper_mark_eV": -1.3}, "F 2p": {"electrons_per_atom": 5.8, "centre_eV": -2.51, "lower_mark_eV": -5.0, "upper_mark_eV": -1.1}}, "states_at_the_fermi_level_per_eV_per_atom": 0.26, "mean_states_per_eV_per_atom_in_ranges_from_the_fermi_level": {"−1.5 to 0 eV": 0.69, "−0.3 to 0 eV": 0.37, "0 to 0.3 eV": 0.18, "0 to 1.5 eV": 0.036}, "shares_at_the_fermi_level_percent": {"F 2p": 62, "Zn 3d": 38, "the rest": 1}, "states_at_the_fermi_level_per_eV_per_atom_of_its_element": {"Zn 3d": 0.45, "F 2p": 0.25}}, "ground_state": {"method": "r²SCAN", "program": "our DFT code", "energy_above_hull_meV_per_atom": 1, "magnetic_order": "ferromagnetic", "kind_of_order_is_decided_in_this_method": false}, "notes_on_the_results": {"notes": ["Within 1.5 eV of the Fermi level the density of states, per eV and atom and averaged over about 0.1 eV, is highest (2.33) at the lower end of that range. Within 1.5 eV of the Fermi level it is lowest (0.000) at the upper end of that range.", "The remaining notes are on the crystal's structure and ground state.", "The magnetic order is undecided, since the lowest states are too close to rank with confidence."]}, "run_times": {"this_property": ["Our DFT code, r²SCAN single point with density of states, 2 runs (19 atoms, 12×12×12 k-mesh for the density of states, spin-polarised): 40 s (7×7×7 k-mesh) and 67 s (10×10×10 k-mesh) on 16 vCPUs (Intel Xeon)."]}}